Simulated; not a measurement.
{"material": "amorphous SiO₂/largely crystalline HfO₂ with an oxide layer of 75% Dy and 25% Tl", "family": "dipole layers between amorphous silica and largely crystalline hafnia", "design": {"dopant": "Tl", "codopant": "Dy", "share": 75}, "added_cations_1e14_per_cm2": {"Dy": 5.44, "Tl": 1.81}, "method": "Learned potentials made this structure. NEP89 quenched the two films, and PET-MAD relaxed them, and then, with every mass set to 25 u, melted the middle of the stack at 5000 K, held it at 3200 K for 4.5 ps, cooled it to 1400 K in 9 ps and then to 100 K, and relaxed it. r²SCAN in our DFT code at 500 eV (PAW, Γ point, dipole correction) then relaxed it for up to 12 steps, towards 0.12 eV/Å. Atoms tagged 0 stayed where the potentials put them, and those tagged 2 moved as one body. The undoped stacks' and crystalline oxides' values were calculated beforehand in our DFT code, with the same PAW files. A threshold shift is the vacuum step of a blank, which is the same stack with a layer of HfO₂, less this stack's. The learned potential is poor for open 4f shells, so it melted Y in place of Dy, and only the DFT relaxation tells the two apart. There Dy is trivalent, with its 4f electrons held in the core, so their levels are left out of the gap.", "check_against_measurements": "This method missed its check: for six elements, differences between mean shifts were 0.32 V off, where 0.25 was allowed and predicting no change gives 0.44. That supports a large change's direction, and not its size. The other quantities are unchecked. Measured with Dy alone, in other stacks: about −0.25 V from a 1 nm cap, of which an unknown share reached the interface (Van Elshocht et al., Journal of Vacuum Science and Technology B 27, 209, 2009). No measured shift was compared for Tl.", "limits": "There is no silicon channel, gate metal or fixed charge, and the layer was put at the interface by hand. The potentials have no explicit long-range electrostatics. PET-MAD's energies favour large dipoles more than r²SCAN's do, so it probably exaggerates differences between layers. The slab's free faces can set its gap. The melt's height is fixed by an assumed volume for each oxide, which the added thickness mostly repeats.", "note": "This is one small glass. Its step scatters from glass to glass by 0.6 to 1.2 V, depending on the layer, so only the mean of many is a prediction. A state's shares are as our DFT code divides it among the atoms, and another division would give other shares.", "caution": "Some of these results are doubtful; see the notes after them.", "zero_of_the_shifts": "The blank only adds HfO₂ to HfO₂, which should shift nothing, yet its vacuum step lies 0.26 ± 0.05 V from that of the stack with no layer, for an unknown cause. So the zero of these shifts is unsure by about that much, and those from the blank were mostly more negative than the measured ones.", "threshold_shift_of_all_cells_V": {"mean": -0.504, "standard_error": 0.078, "cells": 124, "mean_from_the_stack_with_no_layer": -0.222}, "r2SCAN": {"vacuum_step_hafnia_less_silica_eV": -0.218, "slab_gap_eV": 3.711, "highest_filled_state_shares": {"Si": 0.01, "O": 0.63, "Hf": 0.02, "Dy": 0.02, "Tl": 0.31}, "lowest_empty_state_shares": {"Si": 0.08, "O": 0.43, "Hf": 0.0, "Dy": 0.1, "Tl": 0.39}, "threshold_shift_V": -1.648, "largest_force_left_eV_per_angstrom": 0.098, "dopants": {"Dy": {"effective_coordination_number": 5.29, "oxygen_bond_angstrom": 2.26, "share_of_its_oxygens_on_Si": 0.58, "share_of_its_oxygens_on_Hf": 0.5}, "Tl": {"effective_coordination_number": 3.98, "oxygen_bond_angstrom": 2.658, "share_of_its_oxygens_on_Si": 0.67, "share_of_its_oxygens_on_Hf": 0.44}}, "Si_O_Si_bridges": 40, "oxygens_on_one_Si": 16, "O_O_bonds": 0}, "structure_from_the_learned_potentials": {"cell_angstrom": [10.5, 10.5, 29.0], "elements": "Si O O O O Si O Si O O O O O O O O Si O O O O Si Si O Si Si Si Si O O O O O O O O O Si O O O Si Si O O O Si O Si Si Si Si O O Si O O O O O O O Si Si O O Si Si O Si O O O O O O O Hf O O O O O O Hf Hf Hf Hf Hf Hf Hf O O Hf Hf Hf Hf Hf Hf Hf Hf Hf Hf O O O O O Hf O O O Hf O O Hf O O O O O O O O O O O O O Hf O O Hf O O O O O Hf O O O O O O Dy O O O O O Dy Dy Tl Dy Dy Tl O O O O Dy", "tags": "000001100110010111111111100010001000000110111110011101001001010011111110221112121112121112222121111112212212211121221112221222122211222211122112111111111111111111", "positions_angstrom": [[9.438, 1.567, 7.266], [3.667, 6.087, 7.425], [10.252, 8.343, 5.645], [7.912, 2.169, 7.418], [0.241, 3.894, 8.547], [9.879, 4.834, 16.441], [5.43, 4.882, 14.091], [0.986, 3.529, 7.173], [6.335, 0.138, 7.18], [9.561, 4.242, 10.872], [7.898, 10.42, 12.48], [3.45, 8.221, 8.948], [4.907, 9.695, 5.288], [3.103, 3.22, 15.043], [9.073, 8.654, 8.144], [1.664, 4.665, 13.242], [9.114, 7.319, 14.699], [9.296, 2.244, 12.825], [7.563, 7.653, 14.334], [3.081, 7.366, 13.542], [10.12, 7.208, 13.445], [6.375, 7.272, 10.739], [6.079, 3.781, 13.076], [8.848, 3.643, 16.873], [10.335, 5.046, 9.65], [6.342, 1.71, 7.535], [2.511, 9.424, 8.358], [1.383, 8.343, 5.848], [10.277, 0.613, 11.215], [2.467, 2.821, 7.296], [5.47, 8.047, 7.228], [5.261, 2.635, 6.719], [7.648, 4.185, 12.759], [9.355, 0.16, 6.485], [1.267, 4.969, 6.499], [10.402, 2.577, 6.41], [9.43, 6.233, 8.885], [3.481, 10.419, 5.7], [10.253, 1.352, 8.66], [1.747, 10.331, 9.463], [5.509, 6.796, 9.433], [2.72, 5.62, 6.178], [6.268, 10.125, 12.309], [1.086, 5.726, 10.408], [5.822, 2.034, 9.068], [4.629, 7.171, 15.638], [1.948, 4.326, 14.796], [7.583, 8.795, 5.9], [6.082, 9.27, 6.365], [6.124, 2.156, 10.653], [3.061, 7.238, 15.172], [9.211, 7.774, 9.443], [2.229, 6.995, 5.415], [10.275, 8.855, 10.131], [9.071, 9.065, 6.556], [2.196, 9.582, 5.13], [10.199, 10.464, 13.845], [1.453, 8.596, 7.455], [3.56, 4.339, 5.512], [5.939, 8.652, 11.595], [3.37, 10.364, 7.34], [6.144, 6.152, 11.818], [4.518, 7.212, 8.237], [3.714, 2.834, 6.199], [6.147, 2.389, 13.93], [7.891, 7.67, 10.331], [9.399, 0.606, 12.622], [8.599, 3.315, 11.79], [5.686, 0.734, 11.284], [0.145, 0.01, 9.772], [5.392, 3.32, 11.588], [3.457, 1.497, 5.269], [0.319, 9.788, 21.844], [3.823, 2.014, 22.052], [2.123, 3.36, 20.266], [0.215, 8.53, 18.241], [5.63, 0.642, 19.914], [7.322, 0.542, 23.432], [5.537, 3.376, 20.191], [7.317, 9.787, 21.845], [3.656, 3.459, 18.175], [4.024, 8.676, 18.229], [9.331, 1.049, 16.258], [5.569, 6.948, 23.863], [7.225, 4.752, 19.59], [3.821, 0.54, 23.431], [9.428, 1.933, 18.171], [7.397, 10.169, 19.74], [0.35, 10.214, 15.751], [2.07, 8.379, 22.328], [9.07, 3.132, 22.348], [9.068, 4.506, 23.817], [2.071, 1.692, 23.868], [8.998, 7.412, 18.54], [5.57, 8.378, 22.328], [0.427, 9.894, 19.73], [2.155, 2.037, 18.684], [5.468, 2.145, 18.465], [5.601, 7.404, 18.627], [3.784, 4.808, 19.735], [3.862, 9.99, 19.741], [7.319, 5.798, 23.442], [3.819, 5.799, 23.442], [5.618, 8.647, 20.232], [9.069, 6.947, 23.863], [5.568, 9.753, 23.795], [7.335, 8.802, 18.241], [2.068, 4.506, 23.817], [5.571, 3.13, 22.349], [9.559, 8.482, 15.784], [5.57, 5.949, 20.066], [2.108, 0.453, 15.37], [0.319, 5.798, 23.441], [1.956, 5.803, 19.635], [3.818, 4.538, 21.863], [0.321, 0.542, 23.431], [9.23, 0.63, 19.753], [7.378, 1.364, 18.117], [10.362, 5.767, 17.732], [0.319, 4.54, 21.861], [5.57, 4.506, 23.816], [7.32, 4.54, 21.862], [2.118, 8.633, 20.136], [0.32, 2.017, 22.052], [9.073, 9.751, 23.796], [2.069, 6.948, 23.861], [5.345, 2.113, 16.372], [3.82, 7.262, 22.046], [0.319, 7.261, 22.044], [9.07, 8.377, 22.328], [9.09, 5.954, 19.937], [8.932, 3.392, 19.917], [2.072, 3.13, 22.348], [9.071, 1.69, 23.87], [7.32, 7.261, 22.045], [7.322, 2.016, 22.054], [0.518, 3.234, 18.304], [6.343, 3.953, 17.862], [0.238, 4.702, 19.706], [5.573, 1.691, 23.87], [2.071, 9.753, 23.796], [3.782, 0.905, 18.209], [9.045, 8.644, 20.2], [3.815, 9.787, 21.843], [2.617, 5.647, 15.563], [1.302, 6.636, 12.401], [2.082, 0.648, 20.116], [4.092, 6.046, 18.05], [2.023, 8.154, 15.977], [7.297, 6.305, 18.145], [5.4, 10.042, 13.673], [7.448, 2.303, 15.756], [4.072, 1.162, 14.903], [7.223, 9.638, 15.763], [2.168, 7.439, 18.132], [4.625, 4.588, 16.326], [2.164, 3.198, 11.242], [9.094, 5.863, 15.475], [0.667, 0.662, 17.975], [7.72, 2.417, 10.76], [0.576, 4.093, 15.621], [5.579, 7.19, 13.604]]}, "structure_after_r2SCAN": {"cell_angstrom": [10.5, 10.5, 29.0], "elements": "Si O O O O Si O Si O O O O O O O O Si O O O O Si Si O Si Si Si Si O O O O O O O O O Si O O O Si Si O O O Si O Si Si Si Si O O Si O O O O O O O Si Si O O Si Si O Si O O O O O O O Hf O O O O O O Hf Hf Hf Hf Hf Hf Hf O O Hf Hf Hf Hf Hf Hf Hf Hf Hf Hf O O O O O Hf O O O Hf O O Hf O O O O O O O O O O O O O Hf O O Hf O O O O O Hf O O O O O O Dy O O O O O Dy Dy Tl Dy Dy Tl O O O O Dy", "tags": "000001100110010111111111100010001000000110111110011101001001010011111110221112121112121112222121111112212212211121221112221222122211222211122112111111111111111111", "positions_angstrom": [[9.438, 1.567, 7.266], [3.667, 6.087, 7.425], [10.252, 8.343, 5.645], [7.912, 2.169, 7.418], [0.241, 3.894, 8.547], [9.997, 4.781, 16.093], [5.492, 4.998, 13.936], [0.986, 3.529, 7.173], [6.335, 0.138, 7.18], [9.688, 4.217, 10.874], [7.906, 10.399, 12.344], [3.45, 8.221, 8.948], [4.907, 9.695, 5.288], [3.209, 3.285, 14.691], [9.073, 8.654, 8.144], [1.811, 4.811, 12.936], [9.138, 7.247, 14.504], [9.265, 2.195, 12.824], [7.63, 7.647, 14.08], [3.155, 7.464, 13.289], [10.213, 7.266, 13.302], [6.404, 7.27, 10.663], [6.151, 3.922, 12.914], [9.001, 3.608, 16.616], [10.366, 5.058, 9.628], [6.342, 1.71, 7.535], [2.511, 9.424, 8.358], [1.383, 8.343, 5.848], [10.286, 0.627, 11.18], [2.467, 2.821, 7.296], [5.47, 8.047, 7.228], [5.261, 2.635, 6.719], [7.738, 4.264, 12.636], [9.355, 0.16, 6.485], [1.267, 4.969, 6.499], [10.402, 2.577, 6.41], [9.43, 6.233, 8.885], [3.481, 10.419, 5.7], [10.253, 1.352, 8.66], [1.767, 10.348, 9.452], [5.535, 6.756, 9.378], [2.72, 5.62, 6.178], [6.284, 10.132, 12.171], [1.156, 5.784, 10.249], [5.828, 2.058, 9.04], [4.615, 7.319, 15.448], [2.055, 4.401, 14.475], [7.583, 8.795, 5.9], [6.082, 9.27, 6.365], [6.178, 2.214, 10.604], [3.081, 7.322, 14.91], [9.246, 7.773, 9.436], [2.229, 6.995, 5.415], [10.325, 8.85, 10.105], [9.071, 9.065, 6.556], [2.196, 9.582, 5.13], [10.204, 10.305, 13.732], [1.453, 8.596, 7.455], [3.56, 4.339, 5.512], [5.932, 8.685, 11.42], [3.37, 10.364, 7.34], [6.159, 6.16, 11.737], [4.518, 7.212, 8.237], [3.714, 2.834, 6.199], [6.194, 2.503, 13.723], [7.924, 7.678, 10.311], [9.409, 0.557, 12.579], [8.675, 3.302, 11.753], [5.696, 0.804, 11.227], [0.166, 0.024, 9.757], [5.453, 3.44, 11.436], [3.457, 1.497, 5.269], [0.45, 9.677, 21.458], [3.955, 1.903, 21.666], [2.295, 3.251, 19.898], [0.377, 8.518, 17.855], [5.739, 0.538, 19.575], [7.453, 0.431, 23.046], [5.67, 3.301, 19.795], [7.449, 9.676, 21.459], [3.777, 3.365, 17.815], [4.097, 8.564, 17.888], [9.407, 0.975, 16.004], [5.701, 6.837, 23.477], [7.375, 4.698, 19.166], [3.953, 0.429, 23.045], [9.555, 1.867, 17.857], [7.516, 10.089, 19.382], [0.524, 10.093, 15.624], [2.202, 8.268, 21.942], [9.202, 3.021, 21.962], [9.2, 4.395, 23.431], [2.203, 1.581, 23.482], [9.114, 7.407, 18.024], [5.702, 8.267, 21.942], [0.548, 9.813, 19.383], [2.282, 1.948, 18.331], [5.568, 2.035, 18.144], [5.71, 7.324, 18.233], [3.906, 4.707, 19.384], [3.974, 9.883, 19.378], [7.451, 5.687, 23.056], [3.951, 5.688, 23.056], [5.75, 8.546, 19.845], [9.201, 6.836, 23.477], [5.7, 9.642, 23.409], [7.424, 8.765, 17.843], [2.2, 4.395, 23.431], [5.703, 3.019, 21.963], [9.506, 8.265, 15.76], [5.727, 5.856, 19.663], [2.159, 0.487, 15.126], [0.451, 5.687, 23.055], [2.075, 5.702, 19.301], [3.95, 4.427, 21.477], [0.452, 0.431, 23.045], [9.358, 0.542, 19.411], [7.484, 1.314, 17.813], [10.557, 5.745, 17.312], [0.451, 4.429, 21.475], [5.701, 4.396, 23.43], [7.452, 4.429, 21.476], [2.227, 8.518, 19.77], [0.452, 1.906, 21.666], [9.204, 9.64, 23.41], [2.2, 6.837, 23.475], [5.4, 1.996, 16.072], [3.952, 7.151, 21.66], [0.451, 7.15, 21.658], [9.202, 8.266, 21.942], [9.203, 5.878, 19.441], [9.065, 3.313, 19.578], [2.204, 3.02, 21.962], [9.203, 1.579, 23.484], [7.451, 7.15, 21.659], [7.454, 1.905, 21.668], [0.658, 3.166, 17.965], [6.489, 3.833, 17.411], [0.338, 4.644, 19.336], [5.705, 1.58, 23.484], [2.203, 9.642, 23.41], [3.896, 0.799, 17.873], [9.162, 8.541, 19.775], [3.947, 9.676, 21.457], [2.662, 5.72, 15.295], [1.372, 6.799, 12.184], [2.197, 0.551, 19.762], [4.201, 5.939, 17.71], [1.982, 8.227, 15.654], [7.402, 6.247, 17.707], [5.4, 10.018, 13.513], [7.513, 2.344, 15.552], [4.128, 1.195, 14.586], [7.368, 9.708, 15.516], [2.26, 7.316, 17.813], [4.712, 4.516, 16.046], [2.454, 3.418, 10.989], [9.112, 5.725, 15.126], [0.792, 0.591, 17.63], [7.777, 2.444, 10.696], [0.673, 4.058, 15.231], [5.616, 7.301, 13.485]]}, "notes_on_the_results": {"known_limit": "Where our DFT code holds a lanthanide's 4f shell in the core, it uses pslibrary's PAW files with an added f projector. That projector was set by agreement with VASP, so a repeat in VASP isn't wholly independent. "}, "run_times": ["melt and quench of 2 cells with the learned potential PET-MAD, 64 runs (162 atoms): 2,609 to 7,715 s each on 4 vCPUs (AMD EPYC, Intel Xeon).", "r²SCAN relaxation in our DFT code, 124 runs (162 atoms): 99 to 851 s each on 16 vCPUs (AMD EPYC, Intel Xeon).", "HSE06 single point in our DFT code, 4 runs (162 atoms): 441 to 795 s each on 16 vCPUs (AMD EPYC, Intel Xeon)."]}